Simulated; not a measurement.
{"material": "amorphous SiO₂/largely crystalline HfO₂ with an oxide layer of Tl, at 3.6×10¹⁴ cations/cm²", "family": "thinner and thicker dipole layers between amorphous silica and largely crystalline hafnia", "design": {"dopant": "Tl", "codopant": null, "share": 50, "cations": 4}, "added_cations_1e14_per_cm2": {"Tl": 3.63}, "method": "Learned potentials made this structure. NEP89 quenched the two films, and PET-MAD relaxed them, and then, with every mass set to 25 u, melted the middle of the stack at 5000 K, held it at 3200 K for 4.5 ps, cooled it to 1400 K in 9 ps and then to 100 K, and relaxed it. r²SCAN at 500 eV (PAW, Γ point, dipole correction) then relaxed it for up to 12 steps, towards 0.12 eV/Å. Atoms tagged 0 stayed where the potentials put them, and those tagged 2 moved as one body. The undoped stacks' and crystalline oxides' values were calculated beforehand in the DFT code, with the same PAW files. A threshold shift is the vacuum step of a blank, which is the same stack with a layer of HfO₂, less this stack's. The blank's layer has as many cations as this one. What HSE06 adds to the blank is taken from a blank with eight. No cell was tested for whether bonds still join the silica to the hafnia.", "check_against_measurements": "At this dose the method failed its check. With La, Al and Y, mean shifts from the blank were 0.165 V off, where predicting no shift gives 0.166, though the three came out in the measured order. From the stack with no layer, which wasn't the check's zero, they were 0.05 V off. The measured values were interpolated or scaled from other doses, and the other elements and quantities are unchecked at this one. No measured shift was compared for Tl.", "limits": "There is no silicon channel, gate metal or fixed charge, and the layer was put at the interface by hand. The potentials have no explicit long-range electrostatics. PET-MAD's energies favour large dipoles more than r²SCAN's do, so it probably exaggerates differences between layers. The slab's free faces can set its gap. The melt's height is fixed by an assumed volume for each oxide, which the added thickness mostly repeats.", "note": "This is one small glass. Its step scatters from glass to glass by 0.6 to 1.2 V, depending on the layer, so only the mean of many is a prediction. A state's shares are as the DFT code divides it among the atoms, and another division would give other shares.", "zero_of_the_shifts": "The blank only adds HfO₂ to HfO₂, which should shift nothing, yet its vacuum step lies 0.21 ± 0.05 V from that of the stack with no layer, for an unknown cause. So the zero of these shifts is unsure by about that much, and those from the blank were mostly more negative than the measured ones.", "threshold_shift_of_all_cells_V": {"mean": -0.675, "standard_error": 0.078, "cells": 127, "mean_from_the_stack_with_no_layer": -0.463}, "r2SCAN": {"vacuum_step_hafnia_less_silica_eV": -0.433, "slab_gap_eV": 3.682, "highest_filled_state_shares": {"Si": 0.0, "O": 0.94, "Hf": 0.05, "Tl": 0.01}, "lowest_empty_state_shares": {"Si": 0.03, "O": 0.42, "Hf": 0.07, "Tl": 0.49}, "threshold_shift_V": -1.731, "largest_force_left_eV_per_angstrom": 0.074, "dopants": {"Tl": {"effective_coordination_number": 5.27, "oxygen_bond_angstrom": 2.766, "share_of_its_oxygens_on_Si": 0.55, "share_of_its_oxygens_on_Hf": 0.59}}, "Si_O_Si_bridges": 46, "oxygens_on_one_Si": 4, "O_O_bonds": 0}, "structure_from_the_learned_potentials": {"cell_angstrom": [10.5, 10.5, 27.0], "elements": "Si Si O O Si O Si O O O O O Si O O O Si O O O O Si O O Si O O O O O Si O O O O O O Si O O Si O O O Si O O O O O O Si O Si O O O Si O Si Si O Si Si Si Si Si O Si O Si O O O O Hf O Hf O O Hf O O Hf Hf Hf O Hf Hf O Hf O O O O O O O O Hf Hf O O O Hf Hf O Hf O O O O O Hf O O Hf Hf O O O Hf O O O O O Hf O O O Hf Hf O O O O Hf Hf Hf O O O O Tl O Tl Tl O Tl", "tags": "111011001010100101001111001110011000111011100111001000000111101000000110222122221111121121111222212122212212221121122211112111211122212211212121111111", "positions_angstrom": [[10.055, 7.458, 12.802], [9.927, 5.605, 10.543], [9.679, 7.083, 9.799], [8.092, 8.083, 7.468], [0.235, 3.039, 8.805], [8.417, 7.543, 12.707], [3.524, 4.917, 7.493], [3.116, 3.634, 6.549], [1.992, 9.376, 10.2], [4.098, 6.416, 5.001], [4.105, 3.196, 11.114], [0.769, 2.7, 5.572], [1.418, 9.665, 11.718], [2.774, 8.664, 5.971], [2.64, 6.227, 7.134], [7.517, 1.1, 9.504], [5.498, 5.743, 5.633], [0.252, 4.544, 9.571], [1.29, 6.825, 5.045], [4.812, 10.078, 5.565], [4.422, 8.466, 9.899], [4.456, 4.54, 10.266], [0.041, 6.076, 11.983], [3.867, 0.513, 10.527], [6.309, 0.128, 5.759], [5.06, 5.32, 7.14], [5.607, 7.759, 12.24], [4.262, 5.977, 11.011], [3.421, 4.558, 9.04], [6.863, 2.955, 7.203], [2.055, 2.389, 6.528], [5.202, 2.076, 9.006], [2.54, 9.374, 12.872], [10.346, 6.828, 7.386], [1.585, 2.335, 8.086], [8.13, 5.674, 8.481], [0.904, 0.684, 11.871], [7.408, 0.693, 11.116], [6.07, 1.533, 11.544], [6.619, 6.899, 5.577], [10.276, 1.825, 11.585], [10.31, 2.043, 9.969], [6.548, 6.918, 10.024], [3.594, 10.123, 8.0], [2.75, 7.057, 5.74], [8.41, 5.025, 10.883], [6.039, 4.419, 9.865], [7.201, 9.728, 11.886], [6.418, 1.572, 5.0], [9.166, 7.465, 5.145], [8.761, 1.212, 11.824], [3.431, 10.082, 6.394], [10.021, 4.987, 5.635], [7.791, 7.989, 5.86], [2.642, 0.963, 6.03], [6.151, 4.342, 5.026], [6.517, 0.387, 7.344], [5.171, 7.337, 10.762], [0.147, 8.713, 11.978], [3.453, 9.745, 9.59], [4.806, 1.814, 10.57], [9.66, 3.036, 7.555], [7.258, 5.471, 9.818], [9.029, 7.041, 8.307], [10.364, 6.546, 5.775], [6.956, 3.012, 5.569], [6.589, 1.735, 8.23], [8.534, 3.008, 5.173], [9.867, 3.431, 5.98], [10.489, 3.061, 12.538], [7.0, 8.367, 12.871], [7.341, 9.453, 5.307], [5.991, 7.551, 21.994], [8.383, 9.3, 19.987], [3.184, 0.55, 21.941], [5.602, 4.143, 16.758], [5.662, 2.301, 20.183], [9.8, 0.547, 20.472], [5.99, 0.551, 21.994], [3.134, 9.302, 19.984], [0.024, 7.65, 16.427], [7.076, 0.775, 18.095], [4.335, 4.135, 18.413], [2.851, 2.452, 17.928], [2.988, 5.751, 17.87], [7.135, 9.3, 21.571], [9.545, 7.618, 18.299], [8.313, 2.421, 17.831], [4.549, 7.551, 20.467], [0.158, 7.394, 14.295], [2.942, 9.109, 17.791], [6.75, 2.494, 16.186], [1.489, 9.295, 16.169], [5.662, 5.8, 20.182], [3.133, 2.302, 19.985], [0.742, 0.547, 21.997], [3.133, 5.804, 19.985], [4.198, 2.538, 16.49], [8.432, 4.052, 21.946], [8.274, 5.77, 17.828], [1.887, 5.798, 21.572], [5.991, 4.052, 21.996], [0.412, 9.299, 20.184], [9.369, 9.391, 16.321], [7.136, 5.8, 21.572], [1.886, 2.298, 21.572], [3.908, 8.726, 16.014], [7.136, 2.3, 21.572], [0.741, 4.049, 22.0], [3.182, 4.05, 21.94], [7.056, 7.528, 17.853], [1.54, 1.06, 15.008], [8.383, 2.302, 19.988], [5.778, 7.588, 16.24], [6.798, 5.698, 16.13], [3.183, 7.551, 21.943], [9.799, 7.548, 20.472], [4.55, 4.052, 20.468], [4.266, 0.369, 18.18], [9.486, 4.055, 18.392], [7.01, 4.097, 18.148], [2.884, 10.102, 14.709], [0.411, 5.798, 20.185], [4.247, 5.792, 16.28], [9.548, 5.934, 16.291], [1.706, 7.285, 17.584], [0.41, 2.299, 20.187], [5.52, 0.84, 16.62], [4.586, 0.506, 14.834], [1.886, 4.106, 17.526], [0.743, 7.548, 21.997], [1.888, 9.297, 21.571], [9.799, 4.048, 20.473], [6.429, 9.514, 16.56], [8.432, 7.551, 21.947], [8.432, 0.549, 21.945], [9.496, 2.039, 16.188], [8.011, 9.416, 17.906], [4.55, 0.552, 20.469], [0.231, 0.507, 16.583], [5.661, 9.301, 20.181], [9.578, 0.543, 18.355], [8.383, 5.802, 19.987], [4.24, 7.586, 18.324], [8.754, 4.606, 14.259], [1.772, 0.744, 17.843], [7.995, 0.894, 14.427], [1.752, 3.282, 14.114], [6.615, 8.202, 14.427], [2.948, 6.552, 13.769]]}, "structure_after_r2SCAN": {"cell_angstrom": [10.5, 10.5, 27.0], "elements": "Si Si O O Si O Si O O O O O Si O O O Si O O O O Si O O Si O O O O O Si O O O O O O Si O O Si O O O Si O O O O O O Si O Si O O O Si O Si Si O Si Si Si Si Si O Si O Si O O O O Hf O Hf O O Hf O O Hf Hf Hf O Hf Hf O Hf O O O O O O O O Hf Hf O O O Hf Hf O Hf O O O O O Hf O O Hf Hf O O O Hf O O O O O Hf O O O Hf Hf O O O O Hf Hf Hf O O O O Tl O Tl Tl O Tl", "tags": "111011001010100101001111001110011000111011100111001000000111101000000110222122221111121121111222212122212212221121122211112111211122212211212121111111", "positions_angstrom": [[10.043, 7.72, 12.676], [9.932, 5.647, 10.576], [9.666, 7.109, 9.79], [8.092, 8.083, 7.468], [0.24, 3.081, 8.788], [8.404, 7.745, 12.676], [3.524, 4.917, 7.493], [3.116, 3.634, 6.549], [1.953, 9.564, 10.108], [4.098, 6.416, 5.001], [4.088, 3.206, 11.098], [0.769, 2.7, 5.572], [1.362, 9.88, 11.605], [2.774, 8.664, 5.971], [2.64, 6.227, 7.134], [7.584, 1.202, 9.443], [5.498, 5.743, 5.633], [0.247, 4.587, 9.564], [1.29, 6.825, 5.045], [4.812, 10.078, 5.565], [4.341, 8.445, 9.908], [4.464, 4.56, 10.276], [0.032, 6.271, 11.976], [3.974, 0.496, 10.544], [6.309, 0.128, 5.759], [5.06, 5.32, 7.14], [5.66, 7.83, 12.192], [4.288, 5.989, 11.033], [3.431, 4.582, 9.044], [6.863, 2.955, 7.203], [2.055, 2.389, 6.528], [5.2, 2.079, 8.988], [2.479, 9.64, 12.766], [10.346, 6.828, 7.386], [1.585, 2.335, 8.086], [8.13, 5.674, 8.481], [0.922, 0.915, 11.836], [7.464, 0.826, 11.036], [6.142, 1.671, 11.494], [6.619, 6.899, 5.577], [10.258, 2.007, 11.514], [10.262, 2.06, 9.896], [6.519, 6.94, 9.963], [3.594, 10.123, 8.0], [2.75, 7.057, 5.74], [8.403, 5.095, 10.903], [6.046, 4.429, 9.879], [7.212, 9.827, 11.636], [6.418, 1.572, 5.0], [9.166, 7.465, 5.145], [8.783, 1.338, 11.808], [3.431, 10.082, 6.394], [10.021, 4.987, 5.635], [7.791, 7.989, 5.86], [2.642, 0.963, 6.03], [6.151, 4.342, 5.026], [6.517, 0.387, 7.344], [5.171, 7.355, 10.748], [0.062, 8.943, 11.751], [3.464, 9.781, 9.586], [4.832, 1.849, 10.562], [9.66, 3.036, 7.555], [7.255, 5.497, 9.818], [9.029, 7.041, 8.307], [10.364, 6.546, 5.775], [6.956, 3.012, 5.569], [6.589, 1.735, 8.23], [8.534, 3.008, 5.173], [9.867, 3.431, 5.98], [10.456, 3.369, 12.27], [7.003, 8.599, 12.743], [7.341, 9.453, 5.307], [5.866, 8.35, 21.688], [8.258, 10.099, 19.681], [3.058, 1.349, 21.636], [5.48, 4.899, 16.466], [5.537, 3.1, 19.877], [9.675, 1.346, 20.166], [5.865, 1.35, 21.689], [3.009, 10.1, 19.679], [-0.09, 8.385, 16.179], [6.928, 1.554, 17.789], [4.201, 4.914, 18.106], [2.718, 3.24, 17.626], [2.848, 6.512, 17.586], [7.01, 10.099, 21.266], [9.419, 8.431, 18.008], [8.185, 3.185, 17.527], [4.424, 8.349, 20.162], [0.228, 7.888, 14.121], [2.806, 9.882, 17.518], [6.616, 3.263, 15.878], [1.357, 10.055, 15.935], [5.537, 6.599, 19.876], [3.008, 3.1, 19.679], [0.616, 1.346, 21.692], [3.008, 6.602, 19.68], [4.055, 3.309, 16.175], [8.306, 4.85, 21.64], [8.12, 6.533, 17.548], [1.762, 6.596, 21.267], [5.866, 4.85, 21.69], [0.286, 10.098, 19.879], [9.236, 10.141, 15.988], [7.011, 6.598, 21.267], [1.761, 3.097, 21.266], [3.763, 9.466, 15.75], [7.01, 3.098, 21.267], [0.616, 4.847, 21.694], [3.057, 4.849, 21.635], [6.928, 8.314, 17.625], [1.408, 1.734, 14.666], [8.258, 3.1, 19.682], [5.618, 8.329, 16.068], [6.655, 6.472, 15.904], [3.058, 8.35, 21.638], [9.674, 8.347, 20.167], [4.425, 4.85, 20.162], [4.107, 1.168, 17.873], [9.348, 4.828, 18.078], [6.866, 4.844, 17.868], [2.754, 10.75, 14.433], [0.286, 6.597, 19.88], [4.106, 6.564, 15.992], [9.39, 6.705, 16.04], [1.581, 8.052, 17.347], [0.285, 3.098, 19.882], [5.368, 1.622, 16.328], [4.423, 1.216, 14.539], [1.758, 4.89, 17.196], [0.618, 8.347, 21.691], [1.763, 10.096, 21.266], [9.674, 4.847, 20.168], [6.269, 10.275, 16.297], [8.307, 8.35, 21.641], [8.307, 1.348, 21.639], [9.361, 2.804, 15.865], [7.888, 10.194, 17.613], [4.425, 1.351, 20.164], [0.098, 1.28, 16.254], [5.536, 10.1, 19.876], [9.44, 1.319, 18.034], [8.258, 6.601, 19.682], [4.139, 8.371, 18.014], [8.736, 4.881, 14.246], [1.606, 1.577, 17.527], [7.695, 1.206, 14.25], [1.801, 3.851, 13.683], [6.577, 8.843, 14.256], [2.901, 7.055, 13.649]]}, "run_times": ["melt and quench of 2 cells with the learned potential PET-MAD, 64 runs (150 atoms): 1,851 to 4,333 s each on 4 vCPUs (AMD EPYC, Intel Xeon).", "r²SCAN relaxation, 127 runs (150 atoms): 107 to 1,980 s each on 16 vCPUs (AMD EPYC, Intel Xeon).", "HSE06 single point, 4 runs (150 atoms): 478 to 861 s each on 16 vCPUs (AMD EPYC, Intel Xeon)."]}